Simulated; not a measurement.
{"formula": "Ca2Ag3ZnGa4", "space_group": "P-4m2", "property": "electric field gradients and quadrupole couplings", "method": {"name": "r²SCAN", "program": "dft", "known_error": "In our tests on 74 crystals, 83 quadrupole couplings of various elements lay typically 10% from the measured ones, and within 25% four times in five, though small ones can be far off."}, "notes": ["The gradients are for atoms at rest. Vzz is the tensor's principal value of largest size. A coupling is the size of eQVzz/h, for the isotope's tabulated quadrupole moment Q (Stone, IAEA, INDC(NDS)-0833, 2021). A site's number counts its element's sites in the structure's order."], "caution": "Some of these results are doubtful; see the notes after them.", "values": {"sites": {"Ca": {"Vzz_1e21_V_per_m2": 1.19, "asymmetry": 0.1, "isotope": "43Ca", "quadrupole_coupling_size_MHz": 1.18, "highest_NQR_line_MHz": 0.252}, "Ag1": {"Vzz_1e21_V_per_m2": null}, "Ag2": {"Vzz_1e21_V_per_m2": -3.0, "asymmetry": 0.13}, "Zn": {"Vzz_1e21_V_per_m2": -0.89, "asymmetry": 0.0, "isotope": "67Zn", "quadrupole_coupling_size_MHz": 2.62, "highest_NQR_line_MHz": 0.787}, "Ga1": {"Vzz_1e21_V_per_m2": -3.47, "asymmetry": 0.0, "Vzz_axis": "along c", "isotope": "69Ga", "quadrupole_coupling_size_MHz": 14.4, "highest_NQR_line_MHz": 7.18}, "Ga2": {"Vzz_1e21_V_per_m2": -3.31, "asymmetry": 0.0, "Vzz_axis": "along c", "isotope": "69Ga", "quadrupole_coupling_size_MHz": 13.7, "highest_NQR_line_MHz": 6.84}, "Ga3": {"Vzz_1e21_V_per_m2": 0.61, "asymmetry": 0.93, "Vzz_axis": "at right angles to c", "isotope": "69Ga", "quadrupole_coupling_size_MHz": 2.53, "highest_NQR_line_MHz": 1.44}}}, "structure": {"cell": {"a": 4.249, "c": 11.171}, "sites": [["Ca", "2g", 0, 0.5, 0.2452], ["Ag", "1a", 0, 0, 0], ["Ag", "2g", 0, 0.5, 0.6402], ["Zn", "1b", 0.5, 0.5, 0], ["Ga", "1c", 0.5, 0.5, 0.5], ["Ga", "1d", 0, 0, 0.5], ["Ga", "2g", 0, 0.5, 0.8677]], "relaxed_in": "r²SCAN", "starting_structure": "a calculated one from the Alexandria database"}, "ground_state": {"method": "r²SCAN", "program": "dft", "energy_above_hull_meV_per_atom": 73, "magnetic_order": "none"}, "notes_on_the_results": {"notes": ["In 10²¹ V/m², Vzz comes out as −0.35 (asymmetry 0.00) at Ag1. That isn't given as a value, since it changes much with the k-points.", "At Ga3, a coarser mesh of k-points changes the gradient by 23%.", "By Löwdin's projections, Ga1's p orbital along the axis of Vzz holds 0.93 electrons, and the two across it 0.73 each on average; Ga2's p orbital along the axis of Vzz holds 0.93 electrons, and the two across it 0.73 each on average; Ga3's p orbital along the axis of Vzz holds 0.93 electrons, and the two across it 0.97 each on average. These counts move charge from anions to cations, so they compare only between sites with like neighbours, and to about 0.03 electron. In our tests such counts followed large changes of a gradient, but not always those of about 10%.", "At Ca, Ag2 and Zn, a coarser mesh of k-points may change the gradient by up to a quarter, or by 0.04 × 10²¹ V/m² where it is small.", "Where the asymmetry is near 1, Vzz's sign and axis say little."]}, "run_times": {"this_property": ["r²SCAN single point with electric field gradients, 2 runs (10 atoms): 19 s (968 k-points) and 26 s (1,960 k-points) on 16 vCPUs (AMD EPYC).", "r²SCAN single point (10 atoms, 432 k-points): 46 s on 4 vCPUs (AMD EPYC).", "Together these used 15 vCPU-minutes."]}}